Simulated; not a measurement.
{"formula": "Gd(NO3)(OH)2", "space_group": "P2_1", "property": "relaxed structure and ground state", "method": {"name": "rev-vdW-DF2", "program": "VASP 6.6.1", "in_general": "The crystal is relaxed with density functional theory in VASP, a plane-wave PAW code, using rev-vdW-DF2, a nonlocal van der Waals functional, with spin. DFT starts from a learned potential's guess (PET-MAD or PET-OMat) where that lies near the starting structure, and from the starting structure too where the guess goes far. A few collinear magnetic orders are tried wherever a moment survives, and the relaxation keeps the starting symmetry unless such an order lowers it. All this is at 0 K, for perfectly ordered crystals, without zero-point energy, spin–orbit coupling or a Hubbard U. VASP gives the energies, forces and stresses, and our own optimiser moves the atoms and the cell, with the stress corrected for the finite cutoff."}, "structure": {"cell": {"a": 6.318, "b": 3.724, "c": 7.729, "beta": 96.52}, "sites": [["Gd", "2a", 0.2376, 0, 0.4083], ["N", "2a", 0.2803, 0.373, 0.0708], ["H", "2a", 0.0942, 0.9985, 0.7604], ["H", "2a", 0.3346, 0.4791, 0.6925], ["O", "2a", 0.0202, 0.0061, 0.642], ["O", "2a", 0.1545, 0.111, 0.0815], ["O", "2a", 0.3135, 0.5071, 0.9313], ["O", "2a", 0.3751, 0.4937, 0.2161], ["O", "2a", 0.3768, 0.4936, 0.5747]], "relaxed_in": "rev-vdW-DF2", "starting_structure": "a measured one from the Crystallography Open Database", "before_relaxation": {"space_group": "P2_1", "cell": {"a": 6.355, "b": 3.723, "c": 7.749, "beta": 96.92}, "sites": [["Gd", "2a", 0.2369, 0, 0.4086], ["N", "2a", 0.2769, 0.3697, 0.0728], ["H", "2a", 0.0838, 0.9987, 0.7533], ["H", "2a", 0.3261, 0.4976, 0.6797], ["O", "2a", 0.02, 0.0097, 0.6403], ["O", "2a", 0.1529, 0.1111, 0.0842], ["O", "2a", 0.3104, 0.5017, 0.9319], ["O", "2a", 0.371, 0.4787, 0.2138], ["O", "2a", 0.3785, 0.5037, 0.5749]]}}, "values": {"volume_Å3_per_atom": 10.04, "density_g_per_cm3": 4.66, "formation_energy_eV_per_atom": -1.596, "band_gap_eV": 3.33, "least_direct_gap_eV": 3.33, "magnetic_order": "antiferromagnetic", "net_spin_moment_μB_per_formula_unit": 0.0, "largest_atomic_spin_moment_μB": 6.84}, "measured": ["Measured at an unlisted temperature: a = 6.355 Å, b = 3.723 Å, c = 7.749 Å and β = 96.92° (Song et al., Chemistry of Materials, 2017; COD 4002700). The relaxed volume is 0.7% smaller. In the measured cell, the relaxed fractional coordinates put every atom but H within 0.06 Å of its measured place, and every H within 0.13 Å. A measured place of H is often rough, above all where it was found with X-rays, which hardly see H and put it too near the atom that it is bonded to."], "notes_on_the_results": {"notes": ["Relaxed Gd(NO₃)(OH)₂: space group P2_1, 18 atoms in the primitive cell, 10.04 Å³ per atom, 4.66 g/cm³", "Neighbours: Gd has 9 O at 2.36 to 2.61 Å. N has 3 O (1 at 1.23, 1 at 1.27 and 1 at 1.29 Å). H1 has 1 O at 0.98 Å, and faces 1 O at 2.50 Å (O–H···O 158°). H2 has 1 O at 0.98 Å, and faces 1 O at 1.87 Å (O–H···O 167°). O1 and O5 have 1 H at 0.98 Å and 3 Gd at 2.36 to 2.49 Å. O2 has 1 N at 1.27 Å and 1 Gd at 2.55 Å. O3 has 1 N at 1.23 Å. O4 has 1 N at 1.29 Å and 2 Gd at 2.58 and 2.61 Å. The shortest Gd–Gd distance is 3.72 Å.", "The strongest bonds, judged by their lengths, form layers, and the shortest contact between those is H–O at 1.87 Å. Between atoms other than H it is O–O at 2.83 Å.", "DFT ends in this structure both from the starting structure and from a learned potential's guess.", "Formation energy: −1.596 eV per atom, from hcp Gd (space group P6_3/mmc, antiferromagnetic in rev-vdW-DF2, unlike the real metal), N₂ molecules, H₂ molecules and O₂ molecules.", "Magnetism: antiferromagnetic, with no net moment. Spins are parallel out to 3.72 Å, and opposed in all of the Gd–Gd pairs at 3.93 Å. The spins form alternating (100) layers, 3.0 to 3.3 Å apart. The moments within atomic spheres, whose radii are about 0.4 of each atom's shortest bond and so grow with it, are Gd ±6.84 μB.", "No state is clearly lower than this one, of those found from ten collinear starts. On the structure relaxed from parallel spins, rougher runs with fewer k-points give the states these energies in meV per Gd, by the share of Gd–Gd pairs that are opposed: all at 3.72 Å, half at 3.93 Å and half at 6.93 Å, −1.5; this order (none at 3.72 Å, all at 3.93 Å and all at 6.93 Å), −1.0; none at 3.72 Å, half at 3.93 Å and all at 6.93 Å, −0.7; none at 3.72 Å, half at 3.93 Å and none at 6.93 Å, −0.3; parallel, 0. With each relaxed and with the full k-points, this state lies 1.0 meV per Gd below parallel spins. The list leaves out further states, from +0.6 up.", "Band gap (rev-vdW-DF2): 3.33 eV, direct, at a point near k = (0.43, 0.41, −0.09). The conduction bands are as low at the zone-boundary point k = (0, 0.5, 0), to within 0.01 eV. Here k is in the reciprocal axes of the conventional cell."]}, "run_times": {"this_calculation": ["VASP, rev-vdW-DF2 single point, 16 runs (spin-polarised, light settings): from 52 s (18 atoms, 24 k-points) to 3.6 min (36 atoms, 12 k-points) on 32 vCPUs, summing to 32 min.", "The learned potential PET-OMat, finite-difference Hessian to precondition DFT's relaxation, 5 runs: from 12 s (18 atoms) to 25 s (36 atoms) on 4 vCPUs (AMD EPYC), summing to 79 s.", "VASP, rev-vdW-DF2 relaxation, 6 runs (spin-polarised): from 4.7 min (18 atoms, 18 k-points, 8 steps) to 26 min (36 atoms, 60 k-points, 3 steps) on 32 vCPUs, summing to 61 min.", "VASP, rev-vdW-DF2 single point with band energies (18 atoms, 120 k-points, bands at 355 k-points, spin-polarised): 13 min on 32 vCPUs (AMD EPYC).", "Together these used 56 vCPU-hours."]}}